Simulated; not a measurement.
{"formula": "ThVO4F", "space_group": "C2/m", "property": "band gap", "method": {"name": "HSE06, without phonons or spin–orbit coupling, but for the values that name the coupling", "program": "dft"}, "notes": ["HSE06's band edges were sought on its k-mesh, at points where the ground state's bands lie at or near their edges, and where its own levels pointed to a narrower gap. So a place that symmetry doesn't fix is usually taken from those bands, and is only rough.", "The change that spin–orbit coupling makes to the gap is from HSE06 made self-consistent with it.", "Coordinates of k are in the reciprocal axes of the conventional cell."], "values": {"band_gap_eV": 4.65, "gap_type": "indirect", "valence_top_at": "Γ", "conduction_bottom_at": "zone-boundary point k = (0, 0, 0.5)", "least_direct_gap_eV": 4.85, "least_direct_gap_at": "near k = (0, 0, 0.2)", "band_gap_with_spin_orbit_eV": 4.65, "least_direct_gap_with_spin_orbit_eV": 4.85}, "structure": {"cell": {"a": 9.615, "b": 7.318, "c": 6.861, "beta": 107.17}, "sites": [["Th", "4i", 0.2176, 0, 0.1191], ["V", "4i", 0.3498, 0, 0.7196], ["O", "4i", 0.2587, 0, 0.4704], ["O", "4i", 0.4696, 0, 0.2428], ["O", "8j", 0.2003, 0.3197, 0.1498], ["F", "4i", 0.0155, 0, 0.8261]], "relaxed_in": "r²SCAN", "starting_structure": "a calculated one from the Alexandria database"}, "ground_state": {"method": "r²SCAN", "program": "dft", "energy_above_hull_meV_per_atom": 0, "band_gap_eV": 3.49, "band_gap_with_spin_orbit_eV": 3.49, "magnetic_order": "none"}, "notes_on_the_results": {"on_the_method": {"known_error": "In our tests on 35 oxides of early transition metals to which it gave over 4 eV, HSE06's gap was always wider than the measured one, mostly an edge of absorption, by 1.0 eV on average."}}, "run_times": {"this_property": ["HSE06 single point with band energies, 2 runs (14 atoms): 10 s (18 k-points, bands at 1 k-point) and 34 s (3×3×3 k-mesh, bands at 7 k-points) on 16 vCPUs.", "HSE06+SOC single point with band energies (14 atoms, 18 k-points, bands at 1 k-point): 41 s on 16 vCPUs (AMD EPYC).", "Together these used 23 vCPU-minutes."]}}